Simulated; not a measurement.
{"formula": "MnTe", "space_group": "P6_3/mmc", "property": "band gap and magnetic moments under pressure", "method": {"name": "r²SCAN, from cells of slightly less and more volume with the shape and atoms relaxed, at 0 K", "program": "dft", "known_error": "In our tests of r²SCAN on nine mostly stiff crystals without moments, the gap's dE/d ln V was on average 1.0 eV from the measured one and its dE/dP 7 meV per GPa, though a soft crystal's error per GPa can be many times that, and those tests say nothing of a magnet's slopes."}, "notes": ["The slopes leave out spin–orbit coupling, which can change them.", "The remaining notes are on the crystal's structure and ground state.", "A real form can lie above another if it is made at high pressure or temperature. DFT can also misrank two forms, as r²SCAN puts rutile above anatase, and hcp Co above bcc.", "With spin–orbit coupling a gap in r²SCAN is usually too narrow, so it needn't be nearer the real one than the gap without.", "r²SCAN can choose the wrong magnetic order, or give one to a crystal that really has none."], "caution": "The crystal's structure or ground state is in some doubt; see the notes after the results.", "structure": {"cell": {"a": 4.133, "c": 6.616}, "sites": [["Mn", "2a", 0, 0, 0], ["Te", "2c", "1/3", "2/3", 0.25]], "relaxed_in": "r²SCAN", "starting_structure": "a calculated one from the Materials Project"}, "values": {"gap_slope_with_pressure_meV_per_GPa": -68.1, "gap_slope_with_log_volume_eV": 3.69, "least_direct_gap_slope_with_log_volume_eV": 2.42, "log_moment_slope_with_log_volume": 0.25, "hydrostatic_bulk_modulus_GPa": 54.2}, "measured": ["Measured: bulk modulus 54 GPa."], "ground_state": {"method": "r²SCAN", "program": "dft", "energy_above_hull_meV_per_atom": 48, "band_gap_eV": 0.83, "band_gap_with_spin_orbit_eV": 0.57, "magnetic_order": "antiferromagnetic"}, "notes_on_the_results": {"notes": ["With 2% less and more volume (steps of 0.02 in ln V), and the shape and atoms relaxed, in the same magnetic order, the pressure changes by +1.12 and −1.04 GPa, which is a bulk modulus of 54.2 GPa. Each 1% of volume changes a by 0.34% and c by 0.32%.", "The r²SCAN gap changes by −76 meV when squeezed and by +72 meV when stretched, so dE/d ln V is 3.69 eV and dE/dP is −68.1 meV per GPa.", "The least direct gap changes by −50 meV when squeezed and by +47 meV when stretched, so its dE/d ln V is 2.42 eV and its dE/dP is −44.8 meV per GPa.", "The integral of the spin density's size, which is 2.30 μB per atom, changes by −0.51% when squeezed and by +0.48% when stretched, so d ln m/d ln V is 0.25.", "The remaining notes are on the crystal's structure and ground state.", "The crystal's relaxation began in space group Pnma with 8 atoms in the primitive cell, and ended within 0.03 Å of the higher symmetry of space group P6_3/mmc.", "The crystal lies 48 meV per atom above another structure of this formula, one from our own calculations in space group P4/nmm.", "Without a U, the gap in r²SCAN of a compound with moments on an open d shell can be several times too narrow."]}, "run_times": {"this_property": ["r²SCAN relaxation in a fixed cell, 6 runs (8 atoms, 192 k-points, spin-polarised): from 14 s (1 step) to 26 s (2 steps) on 16 vCPUs (Intel Xeon), summing to 2.1 min.", "r²SCAN single point, 2 runs (4 atoms, spin-polarised): 23 s (384 k-points) and 23 s (360 k-points) on 4 vCPUs (Intel Xeon).", "r²SCAN single point with band energies, 3 runs (4 atoms, spin-polarised): from 30 s (384 k-points, bands at 74 k-points) to 44 s (360 k-points, bands at 76 k-points) on 4 vCPUs (Intel Xeon), summing to 1.9 min.", "Together these used 44 vCPU-minutes."]}}